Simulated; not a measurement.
{"formula": "TiAl14", "space_group": "P4_2/mnm", "property": "optical response and colour of a metal", "method": {"name": "r²SCAN", "program": "dft", "known_error": "In our tests on 21 metals, its reflectance near 633 nm missed the measured one by 4 percentage points in the median, but by 19 to 28 in copper, TiN and AuAl₂, and in an earlier test by 38 in VN."}, "notes": ["The spectrum is that of independent particles, without local fields or spin–orbit coupling. The free electrons' damping isn't calculated, but taken as 0.1 eV. The transitions between bands are smeared by 0.1 eV, and their lifetimes, which would smooth peaks and dips, are left out.", "A reflectance is a flat surface's at normal incidence, and the colour is that of its mirror reflection in daylight. They and ε are means over polarisations. The film is free-standing and has that mean ε, and the sunlight is AM1.5G. The sphere is far smaller than the wavelength, and a value for a range is a mean over photon energy.", "The lowest plasmon is taken as the first energy at which ε₁ rises through zero with an ε₂ under 2, or under 5 if that zero is sharp. The strongest peak of energy loss can lie far higher. Over 8 eV ε₁ often grazes zero, so the plasmon can be many eV wide, and another zero could have counted. Its energy hasn't been tested against measurement."], "structure": {"cell": {"a": 9.664, "c": 5.226}, "sites": [["Ti", "2a", 0, 0, 0], ["Al", "4f", 0.4035, 0.4035, 0], ["Al", "8i", 0.0737, 0.7327, 0], ["Al", "8i", 0.1303, 0.4583, 0], ["Al", "8j", 0.1745, 0.1745, 0.2498]], "relaxed_in": "r²SCAN", "starting_structure": "a calculated one from the Open Quantum Materials Database"}, "values": {"unscreened_plasma_energy_of_free_electrons_eV": 5.13, "least_unscreened_plasma_energy_over_polarisations_eV": 4.31, "polarisation_of_plasmon_and_onset": "along c", "lowest_plasmon_eV": 16.07, "interband_onset_eV": null, "reflectance_percent": {"450 nm": 80, "550 nm": 79, "633 nm": 80, "650 nm": 80}, "permittivity_at_633_nm": {"ε1": -35, "ε2": 41}, "interband_ε2": {"0.5 eV": 234, "0.75 eV": 146, "1 eV": 115, "1.25 eV": 87, "1.5 eV": 63, "2 eV": 39, "3 eV": 17, "5 eV": 3.1}, "plasmonic_quality_−ε1/ε2_at_633_nm": 0.87, "colour_CIELAB": {"L*": 91, "a*": 1, "b*": -1, "C*": 1}, "sunlight_absorbed_by_an_opaque_piece_percent": 19, "daylight_through_a_10_nm_film_percent": 8, "width_of_hyperbolic_range_eV": 0.0, "absorption_of_a_small_sphere_in_water_um2_per_um3": {"400 to 700 nm": 5.1, "700 to 1350 nm": 1.4}, "mean_interband_ε2_from_800_to_2500_nm": 120}, "ground_state": {"method": "r²SCAN", "program": "dft", "energy_above_hull_meV_per_atom": 103, "magnetic_order": "none"}, "notes_on_the_results": {"notes": ["The free electrons' plasma energy is 5.13 eV (4.3 across c and 6.5 along c). The plasmon is given for light polarised along c, where the crystal conducts best. With the transitions between bands, the lowest plasmon lies at 16.07 eV, where that polarisation's ε₁ rises through zero and ε₂, with the free electrons' part, is 0.06.", "For light polarised along c, the ε₂ of the transitions between bands is already over 1 at 0.3 eV, the lowest energy that is looked at, so no onset is given. A clear window, in which it stays under 1 just above the plasmon, is looked for only where the plasmon lies under 5 eV.", "The absorption of a small sphere of it in water has no strong, clear peak between 0.5 and 5 eV, but rises to 33 μm² per μm³ by 5 eV. The sphere's plasmon needs ε₁ near −3.5 and a small ε₂."]}, "run_times": {"this_property": ["r²SCAN single point with independent-particle optics (30 atoms, 160 k-points, 80-point k-mesh for the optics, 215 bands, k·p interpolation between the k-points): 2.2 min on 16 vCPUs (Intel Xeon)."]}}